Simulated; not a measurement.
{"material": "amorphous SiO₂/largely crystalline HfO₂ with an oxide layer of 50% Gd and 50% La, at 10.9×10¹⁴ cations/cm²", "family": "thinner and thicker dipole layers between amorphous silica and largely crystalline hafnia", "design": {"dopant": "Gd", "codopant": "La", "share": 50, "cations": 12}, "added_cations_1e14_per_cm2": {"Gd": 5.44, "La": 5.44}, "method": "Learned potentials made this structure. NEP89 quenched the two films, and PET-MAD relaxed them, and then, with every mass set to 25 u, melted the middle of the stack at 5000 K, held it at 3200 K for 4.5 ps, cooled it to 1400 K in 9 ps and then to 100 K, and relaxed it. r²SCAN in VASP at 420 eV (PAW, Γ point, dipole correction) then relaxed it for up to 12 steps, towards 0.12 eV/Å. Atoms tagged 0 stayed where the potentials put them, and those tagged 2 moved as one body. A threshold shift is the vacuum step of a blank, which is the same stack with a layer of HfO₂, less this stack's. The learned potential is poor for open 4f shells, so it melted Y in place of Gd, and only the DFT relaxation tells the two apart. There Gd is trivalent, with its 4f electrons held in the core, so their levels are left out of the gap. Our DFT code has no PAW file of Eu, Gd or Yb with 4f in the core, so VASP calculated these cells. The undoped ones are our DFT code's. The blank's layer has as many cations as this one. What HSE06 adds to the blank is taken from a blank with eight. No cell was tested for whether bonds still join the silica to the hafnia.", "check_against_measurements": "At this dose the method failed its check. With La, Al and Y, mean shifts from the blank were 0.37 V off, where predicting no shift gives 0.29, though the three came out in the measured order. From the stack with no layer, which wasn't the check's zero, they were 0.20 V off. The measured values were interpolated or scaled from other doses, and the other elements and quantities are unchecked at this one. Measured with Gd alone, in other stacks: about −0.35 V from a cap of unknown dose, though +0.11 V without the gate's silicon overlayer (Caraveo-Frescas et al., Applied Physics Letters, 2012). Measured with La alone, in other stacks: −55 mV for each 10¹⁴/cm² (Suarez-Segovia et al., IEEE Electron Device Letters), and −0.35 V from a cap of unknown dose (Sato et al., VLSI Symposium 2008).", "limits": "There is no silicon channel, gate metal or fixed charge, and the layer was put at the interface by hand. The potentials have no explicit long-range electrostatics. PET-MAD's energies favour large dipoles more than r²SCAN's do, so it probably exaggerates differences between layers. The slab's free faces can set its gap. The melt's height is fixed by an assumed volume for each oxide, which the added thickness mostly repeats.", "note": "This is one small glass. Its step scatters from glass to glass by 0.6 to 1.2 V, depending on the layer, so only the mean of many is a prediction. A state's shares are of its weight inside VASP's PAW spheres, and another division would give other shares.", "zero_of_the_shifts": "The blank only adds HfO₂ to HfO₂, which should shift nothing, yet its vacuum step lies 0.41 ± 0.05 V from that of the stack with no layer, for an unknown cause. So the zero of these shifts is unsure by about that much, and those from the blank were mostly more negative than the measured ones.", "threshold_shift_of_all_cells_V": {"mean": -0.717, "standard_error": 0.077, "cells": 127, "mean_from_the_stack_with_no_layer": -0.307}, "r2SCAN": {"vacuum_step_hafnia_less_silica_eV": -0.571, "slab_gap_eV": 4.147, "highest_filled_state_shares": {"O": 0.95, "Si": 0.0, "Hf": 0.05, "La": 0.0, "Gd": 0.0}, "lowest_empty_state_shares": {"O": 0.2, "Si": 0.03, "Hf": 0.02, "La": 0.52, "Gd": 0.23}, "threshold_shift_V": -1.412, "largest_force_left_eV_per_angstrom": 0.299, "dopants": {"Gd": {"effective_coordination_number": 5.33, "oxygen_bond_angstrom": 2.298, "share_of_its_oxygens_on_Si": 0.38, "share_of_its_oxygens_on_Hf": 0.42}, "La": {"effective_coordination_number": 5.35, "oxygen_bond_angstrom": 2.398, "share_of_its_oxygens_on_Si": 0.38, "share_of_its_oxygens_on_Hf": 0.52}}, "Si_O_Si_bridges": 42, "oxygens_on_one_Si": 12, "O_O_bonds": 0}, "structure_from_the_learned_potentials": {"cell_angstrom": [10.5, 10.5, 31.0], "elements": "O Si O O O O O O O O O O O Si Si Si O O Si Si O O O O Si Si O Si Si O Si O Si O O O O Si O Si Si O O O Si O O O O O Si O O O O O O O Si O Si O Si O O Si Si Si Si O O O Hf O O Hf Hf O O O O O O O O O O O O Hf O O O Hf O Hf O O O O O O Hf O Hf O O Hf Hf Hf O O Hf O O O Hf Hf O O O O Hf O Hf Hf O Hf O Hf O Hf O O Hf Hf O O O Hf O O O Hf La O La Gd Gd O O O La O O O O O O O O Gd La La O Gd O O La Gd Gd O O O", "tags": "011001110001000011001101111100011001001110000010100101100001111000110011111211222221112122211112112122211122112122221122112121221122211222111212111111111111111111111111111111", "positions_angstrom": [[9.02, 7.674, 6.204], [5.585, 7.683, 13.759], [3.034, 7.658, 11.009], [6.569, 7.898, 8.814], [5.704, 0.952, 7.856], [0.48, 3.272, 17.957], [6.181, 6.276, 13.17], [2.513, 1.578, 12.959], [7.184, 9.766, 6.266], [5.627, 4.313, 5.638], [6.888, 3.154, 7.522], [1.314, 4.586, 11.824], [9.786, 10.264, 6.164], [10.114, 6.482, 6.542], [3.222, 9.884, 6.484], [6.782, 3.162, 5.894], [5.439, 7.64, 15.355], [4.042, 4.929, 12.457], [4.653, 4.762, 6.904], [9.652, 3.538, 6.178], [5.651, 6.079, 10.529], [10.261, 6.093, 17.089], [3.261, 10.345, 8.036], [2.772, 1.338, 10.239], [5.464, 5.363, 11.973], [1.825, 7.76, 9.906], [1.632, 9.388, 9.777], [7.458, 9.343, 11.824], [9.175, 4.836, 8.8], [6.327, 1.685, 5.404], [5.993, 0.391, 6.332], [6.909, 10.019, 10.407], [0.264, 2.592, 16.49], [0.166, 2.249, 6.037], [3.303, 5.57, 6.479], [9.602, 5.786, 12.627], [5.41, 5.811, 7.869], [2.508, 6.942, 6.896], [1.719, 9.14, 12.916], [6.258, 2.579, 11.407], [7.687, 8.863, 9.492], [2.224, 7.022, 8.489], [3.272, 8.268, 6.404], [9.987, 6.098, 8.134], [8.67, 9.215, 6.694], [1.891, 0.118, 5.863], [8.309, 8.22, 10.922], [4.352, 3.371, 7.74], [7.723, 1.944, 11.637], [10.084, 5.055, 5.732], [0.534, 0.724, 6.566], [9.797, 4.542, 10.235], [1.067, 7.062, 6.185], [3.9, 10.062, 11.778], [5.909, 2.784, 9.859], [8.748, 9.251, 8.316], [8.274, 3.358, 5.323], [9.363, 3.619, 7.762], [5.638, 2.512, 8.329], [4.923, 1.876, 11.973], [8.453, 1.377, 13.009], [6.48, 4.061, 12.087], [0.078, 5.438, 11.335], [4.597, 10.316, 5.764], [0.81, 0.624, 8.196], [6.348, 6.304, 9.069], [3.473, 1.135, 11.762], [3.119, 8.733, 12.216], [2.168, 0.381, 9.086], [7.698, 5.417, 9.064], [4.008, 7.964, 13.379], [0.595, 6.949, 10.719], [0.307, 7.821, 20.258], [7.296, 6.198, 21.625], [7.293, 8.937, 21.992], [2.073, 0.845, 25.245], [2.076, 10.452, 21.56], [0.322, 3.713, 21.991], [3.822, 7.244, 25.676], [3.822, 10.05, 25.617], [7.321, 10.052, 25.625], [7.324, 1.994, 25.675], [3.822, 4.801, 25.622], [7.326, 1.001, 21.793], [7.333, 3.695, 21.995], [3.893, 8.922, 21.993], [9.062, 4.848, 23.669], [7.5, 2.643, 18.135], [9.071, 7.569, 23.861], [9.071, 0.847, 25.247], [5.571, 10.096, 23.663], [9.073, 3.806, 20.063], [10.449, 0.966, 16.673], [5.63, 10.338, 21.587], [2.225, 9.118, 20.05], [2.072, 6.095, 25.249], [3.794, 6.271, 21.715], [7.38, 7.196, 18.165], [9.061, 10.096, 23.663], [0.472, 8.523, 18.298], [7.32, 4.803, 25.63], [5.571, 4.847, 23.668], [5.573, 0.846, 25.249], [1.494, 2.634, 15.458], [5.527, 5.011, 21.494], [0.328, 9.004, 21.933], [3.822, 1.992, 25.675], [0.323, 3.432, 24.149], [0.272, 2.49, 20.3], [2.091, 5.125, 21.564], [2.07, 4.843, 23.667], [9.135, 1.26, 19.962], [3.824, 8.681, 24.146], [2.073, 2.317, 23.857], [5.572, 7.568, 23.864], [2.07, 10.092, 23.662], [3.821, 7.708, 20.282], [9.111, 5.142, 21.591], [0.32, 10.051, 25.615], [0.323, 7.244, 25.675], [1.735, 1.179, 19.727], [3.85, 0.934, 21.518], [0.323, 8.68, 24.145], [3.88, 0.721, 17.911], [7.322, 3.437, 24.152], [9.057, 10.386, 21.542], [7.324, 7.245, 25.677], [3.823, 3.432, 24.149], [0.333, 1.047, 21.82], [7.376, 2.416, 20.226], [0.324, 1.992, 25.674], [9.071, 6.098, 25.252], [5.575, 2.319, 23.863], [2.051, 6.573, 19.804], [7.38, 7.613, 20.204], [5.573, 6.096, 25.253], [9.072, 2.32, 23.861], [0.321, 4.802, 25.62], [8.97, 8.978, 20.052], [5.357, 9.974, 18.243], [3.818, 3.763, 21.956], [2.072, 7.566, 23.859], [1.914, 3.949, 19.918], [7.322, 8.686, 24.149], [2.303, 4.174, 13.69], [3.361, 5.812, 16.861], [8.574, 4.785, 17.888], [3.025, 7.694, 15.562], [1.854, 10.209, 17.946], [9.959, 1.692, 13.404], [0.376, 6.271, 21.757], [4.167, 8.308, 17.979], [8.036, 4.451, 14.188], [9.403, 3.345, 15.921], [9.204, 6.462, 19.923], [9.944, 8.949, 14.863], [5.88, 0.934, 19.727], [6.964, 9.934, 17.13], [7.033, 5.134, 16.062], [2.184, 9.643, 15.861], [5.629, 8.942, 20.034], [0.178, 7.634, 13.386], [7.966, 1.336, 16.437], [9.226, 8.262, 16.942], [1.641, 6.486, 14.414], [1.595, 5.319, 17.998], [7.492, 2.019, 14.185], [8.411, 10.261, 12.721], [3.852, 2.401, 19.691], [1.073, 0.426, 14.39], [5.496, 6.418, 17.32], [5.766, 3.736, 19.949], [5.402, 6.39, 19.768], [6.409, 8.789, 12.918]]}, "structure_after_r2SCAN": {"cell_angstrom": [10.5, 10.5, 31.0], "elements": "O Si O O O O O O O O O O O Si Si Si O O Si Si O O O O Si Si O Si Si O Si O Si O O O O Si O Si Si O O O Si O O O O O Si O O O O O O O Si O Si O Si O O Si Si Si Si O O O Hf O O Hf Hf O O O O O O O O O O O O Hf O O O Hf O Hf O O O O O O Hf O Hf O O Hf Hf Hf O O Hf O O O Hf Hf O O O O Hf O Hf Hf O Hf O Hf O Hf O O Hf Hf O O O Hf O O O Hf La O La Gd Gd O O O La O O O O O O O O Gd La La O Gd O O La Gd Gd O O O", "tags": "011001110001000011001101111100011001001110000010100101100001111000110011111211222221112122211112112122211122112122221122112121221122211222111212111111111111111111111111111111", "positions_angstrom": [[9.02, 7.674, 6.204], [5.948, 7.78, 13.643], [3.191, 7.672, 10.882], [6.569, 7.898, 8.814], [5.704, 0.952, 7.856], [0.965, 3.346, 17.782], [6.572, 6.407, 13.006], [2.773, 1.593, 12.846], [7.184, 9.766, 6.266], [5.627, 4.313, 5.638], [6.888, 3.154, 7.522], [1.578, 4.586, 11.498], [9.786, 10.264, 6.164], [10.114, 6.482, 6.542], [3.222, 9.884, 6.484], [6.782, 3.162, 5.894], [5.768, 7.699, 15.222], [4.337, 5.041, 12.692], [4.653, 4.762, 6.904], [9.652, 3.538, 6.178], [5.668, 6.072, 10.524], [10.653, 6.121, 16.679], [3.261, 10.345, 8.036], [2.879, 1.356, 10.169], [5.689, 5.411, 12.001], [1.903, 7.79, 9.888], [1.657, 9.411, 9.796], [7.724, 9.443, 11.767], [9.175, 4.836, 8.8], [6.327, 1.685, 5.404], [5.993, 0.391, 6.332], [7.021, 10.053, 10.392], [0.705, 2.654, 16.333], [0.166, 2.249, 6.037], [3.303, 5.57, 6.479], [9.915, 5.705, 12.602], [5.41, 5.811, 7.869], [2.508, 6.942, 6.896], [2.041, 9.129, 12.841], [6.458, 2.617, 11.33], [7.703, 8.847, 9.478], [2.224, 7.022, 8.489], [3.272, 8.268, 6.404], [9.987, 6.098, 8.134], [8.67, 9.215, 6.694], [1.891, 0.118, 5.863], [8.396, 8.206, 10.869], [4.352, 3.371, 7.74], [7.958, 2.015, 11.41], [10.084, 5.055, 5.732], [0.534, 0.724, 6.566], [9.836, 4.568, 10.219], [1.067, 7.062, 6.185], [4.138, 10.075, 11.574], [5.951, 2.867, 9.829], [8.748, 9.251, 8.316], [8.274, 3.358, 5.323], [9.363, 3.619, 7.762], [5.638, 2.512, 8.329], [5.158, 1.858, 11.911], [8.818, 1.493, 12.737], [6.676, 4.09, 12.026], [0.278, 5.418, 11.225], [4.597, 10.316, 5.764], [0.81, 0.624, 8.196], [6.348, 6.304, 9.069], [3.7, 1.142, 11.636], [3.404, 8.742, 12.074], [2.168, 0.381, 9.086], [7.698, 5.417, 9.064], [4.393, 8.002, 13.162], [0.69, 6.993, 10.707], [1.126, 7.774, 20.118], [8.084, 6.189, 21.343], [8.15, 8.944, 21.72], [2.882, 0.863, 24.976], [2.824, 10.507, 21.34], [1.111, 3.72, 21.716], [4.631, 7.262, 25.408], [4.631, 10.069, 25.348], [8.13, 10.07, 25.356], [8.132, 2.012, 25.406], [4.631, 4.819, 25.354], [8.114, 0.992, 21.555], [8.116, 3.7, 21.758], [4.725, 8.941, 21.769], [9.871, 4.866, 23.4], [8.206, 2.579, 17.926], [9.88, 7.587, 23.592], [9.88, 0.865, 24.978], [6.38, 10.114, 23.395], [9.801, 3.796, 19.835], [10.834, 1.04, 16.435], [6.412, 10.354, 21.351], [2.928, 9.078, 19.944], [2.881, 6.114, 24.98], [4.603, 6.261, 21.556], [8.055, 7.22, 17.966], [9.87, 10.114, 23.394], [1.468, 8.082, 18.058], [8.129, 4.821, 25.362], [6.38, 4.865, 23.399], [6.382, 0.864, 24.98], [1.956, 2.677, 15.323], [6.314, 5.021, 21.249], [1.075, 9.032, 21.726], [4.631, 2.01, 25.406], [1.132, 3.45, 23.88], [1.025, 2.511, 20.006], [2.897, 5.098, 21.312], [2.879, 4.861, 23.398], [9.9, 1.256, 19.732], [4.633, 8.699, 23.877], [2.882, 2.335, 23.589], [6.381, 7.586, 23.595], [2.878, 10.11, 23.393], [4.596, 7.706, 20.138], [9.892, 5.126, 21.339], [1.129, 10.069, 25.346], [1.132, 7.262, 25.406], [2.492, 1.166, 19.459], [4.622, 0.922, 21.237], [1.132, 8.698, 23.876], [4.683, 0.739, 17.676], [8.131, 3.455, 23.883], [9.851, 10.386, 21.279], [8.133, 7.263, 25.409], [4.632, 3.45, 23.88], [1.103, 1.075, 21.559], [8.152, 2.403, 20.003], [1.133, 2.01, 25.405], [9.88, 6.116, 24.983], [6.384, 2.337, 23.594], [2.876, 6.544, 19.72], [8.179, 7.632, 19.979], [6.382, 6.115, 24.984], [9.881, 2.338, 23.592], [1.13, 4.82, 25.351], [9.824, 8.968, 19.732], [6.124, 9.994, 18.102], [4.603, 3.76, 21.673], [2.881, 7.584, 23.591], [2.655, 3.947, 19.635], [8.131, 8.704, 23.88], [2.433, 4.155, 13.483], [3.82, 5.936, 16.711], [9.087, 4.809, 17.688], [3.35, 7.639, 15.303], [2.79, 10.038, 17.822], [10.313, 1.857, 13.129], [1.156, 6.265, 21.547], [4.766, 8.448, 17.953], [8.359, 4.456, 14.059], [9.865, 3.406, 15.701], [10.015, 6.444, 19.672], [10.319, 9.086, 14.755], [6.648, 0.937, 19.515], [7.634, 9.865, 16.908], [7.403, 5.116, 15.946], [2.648, 9.654, 15.683], [6.445, 8.932, 19.848], [0.41, 7.678, 13.257], [8.446, 1.329, 16.131], [9.944, 8.343, 16.937], [1.927, 6.48, 14.16], [2.032, 5.543, 17.837], [7.837, 2.058, 13.935], [8.829, 10.368, 12.458], [4.612, 2.437, 19.44], [1.412, 0.438, 14.312], [6.026, 6.476, 17.136], [6.564, 3.76, 19.699], [6.123, 6.402, 19.563], [6.793, 8.989, 12.998]]}, "run_times": ["melt and quench of 2 cells with the learned potential PET-MAD, 64 runs (174 atoms): 2,532 to 4,941 s each on 4 vCPUs (AMD EPYC, Intel Xeon).", "r²SCAN relaxation in VASP, 127 runs (174 atoms): 2,236 to 8,205 s each on 16 vCPUs (AMD EPYC, Intel Xeon).", "HSE06 single point in VASP, 4 runs (174 atoms): 1,864 to 2,504 s each on 16 vCPUs (AMD EPYC, Intel Xeon)."]}